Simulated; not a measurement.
{"formula": "HgSe", "space_group": "F-43m", "property": "a calculation that gave no result", "of": {"calculation": "the Boltzmann equation for a metal", "settings": {"spin-orbit": false, "functional": "r2SCAN"}}, "method": {"name": "An attempt at harmonic phonons and their coupling to the electrons by linear response in r²SCAN, without spin–orbit coupling, and then at the Boltzmann equation", "program": "dft"}, "notes": ["The remaining notes are on the crystal's structure and ground state.", "A real form can lie above another if it is made at high pressure or temperature. DFT can also misrank two forms, as r²SCAN puts rutile above anatase, and hcp Co above bcc."], "caution": "The crystal's structure or ground state is in some doubt; see the notes after the results.", "structure": {"cell": {"a": 6.145}, "sites": [["Hg", "4a", 0, 0, 0], ["Se", "4c", 0.25, 0.25, 0.25]], "relaxed_in": "r²SCAN+rVV10", "starting_structure": "a measured one from the Crystallography Open Database"}, "ground_state": {"method": "r²SCAN+rVV10", "program": "dft", "energy_above_hull_meV_per_atom": 24, "magnetic_order": "none"}, "notes_on_the_results": {"notes": ["No value is given. The calculation couldn't be completed. There were 2 runs, in which the phonons' mesh, the k-points and the Fermi surface's mesh stood for supercells of the following widths. At 13, 39 and 96 Å, the run couldn't be completed. At 17, 35 and 114 Å, the same happened. For the linear response, the crystal was first relaxed again in r²SCAN, where its volume is 1.9% larger. The second relaxation and the linear response have no dispersion forces.", "The remaining notes are on the crystal's structure and ground state.", "The crystal lies 24 meV per atom above another structure of this formula, one from the Materials Project in space group P3_221.", "The ground state's bands, in r²SCAN+rVV10, touch or overlap only slightly, and that functional can close a real gap."]}, "run_times": {"this_calculation": ["r²SCAN single point (2 atoms, 6×6×6 k-mesh): 5 s on 4 vCPUs (AMD EPYC).", "r²SCAN relaxation, 2 runs (2 atoms): 8 s (12×12×12 k-mesh, 4 steps) and 11 s (15×15×15 k-mesh, 2 steps) on 4 vCPUs (AMD EPYC).", "r²SCAN DFPT electron–phonon coupling with its ground state, Boltzmann resistivity and Eliashberg equations, stopped by an error, 2 runs (2 atoms): 3.1 min (9×9×9 k-mesh, 3×3×3 q-mesh) and 5.8 min (8×8×8 k-mesh, 4×4×4 q-mesh) on 16 vCPUs (AMD EPYC).", "Together these used 2.4 vCPU-hours."]}}